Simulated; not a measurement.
{"formula": "Sr2InNbO6", "space_group": "P2_1/c", "property": "the electronic and static permittivities, Born charges and optical vibrations at Γ", "method": {"name": "the dielectric response, starting from the crystal as relaxed in LDA", "program": "our DFT code", "run_in": "LDA", "as_run": ["Our DFT code calculated the response to a field and the vibrations at Γ by perturbation theory in LDA, for the relaxed crystal. The k-mesh may be coarse for the vibrations. It wasn't refined further, since a small error in their forces would change the static permittivity by under 4%."], "by_quantity": ["birefringence: LDA, of the electrons alone, at long wavelengths; in size", "refractive index: LDA, of the electrons alone, at long wavelengths"], "in_general": "Perturbation theory gives the electronic permittivity and, except in most magnets, the Born charges. Where it can't take the ground state's functional, another stands in. Harmonic vibrations give the ions' part. Against measurements, r²SCAN's electronic permittivity was typically 5% off (HSE06's 2%), at worst 31% high or 66% low, and the top frequency 3%. Across 120 crystals, r²SCAN's static permittivity was typically 4% off below 20, and 21% above. Our DFT code gives the electrons' response and force constants. A repeat uses VASP. Our own scripts take slopes where runs give only forces or Berry phases, impose symmetry and sum rules, find the modes, and apply Gonze and Lee's formulas."}, "notes": ["Our DFT code calculated the response to a field and the vibrations at Γ by perturbation theory in LDA, for the relaxed crystal. The k-mesh may be coarse for the vibrations. It wasn't refined further, since a small error in their forces would change the static permittivity by under 4%."], "structure": {"cell": {"a": 5.646, "b": 5.708, "c": 9.801, "beta": 125.25}, "sites": [["Sr", "4e", 0.2414, 0.0363, 0.7493], ["In", "2a", 0, 0, 0], ["Nb", "2d", 0.5, 0, 0.5], ["O", "4e", 0.1841, 0.2028, 0.4616], ["O", "4e", 0.2571, 0.7227, 0.4582], ["O", "4e", 0.3364, 0.02, 0.2603]], "relaxed_in": "LDA", "starting_structure": "a measured one from the Crystallography Open Database"}, "values": {"electronic_permittivity": 4.73, "static_permittivity": 23.8, "refractive_index": 2.175, "birefringence": 0.012, "lowest_optical_vibration_at_Γ_in_cm⁻¹": 91, "highest_vibration_at_Γ_without_the_longitudinal_shift_in_cm⁻¹": 794, "highest_vibration_at_Γ_with_the_longitudinal_shift_in_cm⁻¹": 794}, "notes_on_the_results": {"notes": ["Electronic permittivity ε∞, with the ions held: 4.74 along b, and from 4.70 to 4.75 in the plane of a and c, with a mean of 4.73. Well below the gap and above the vibrations, the mean gives a refractive index of 2.175, and the birefringence is 0.012.", "Born charges in e, as means over directions: Sr +2.52, In +4.06, Nb +6.71, O1 −2.63 (principal values −4.16, −1.89 and −1.83), O2 −2.64 (principal values −4.24, −1.86 and −1.82), O3 −2.64 (principal values −4.19, −1.97 and −1.75).", "Static permittivity, with the ions free and the cell held: 24.3 along b, and from 21.9 to 25.2 in the plane of a and c, with a mean of 23.8. Of the 19.1 that the ions add to the mean, 2.59 comes from the vibration at 207 cm⁻¹ (kinetic energy 57% O and 39% In), 2.08 from that at 194 cm⁻¹ (57% O, 27% In and 12% Nb) and 1.92 from that at 203 cm⁻¹ (47% O and 45% In). The lowest vibration that adds 0.1 or more is at 103 cm⁻¹ (81% Sr), and adds 0.21. The polar vibrations' mean frequency, weighted by what each adds and taken over inverse squares, is 193 cm⁻¹.", "Optical vibrations at Γ, without the longitudinal shift, run from 91 to 794 cm⁻¹, and number 57. The lowest one's kinetic energy is 57% Sr, 15% O, 15% Nb and 13% In, and the highest one's 100% O. With the field that a long polar wave brings, the polar vibrations reach 738 cm⁻¹ at most, so the highest frequency is still the 794 of one that isn't polar."]}, "run_times": {"this_calculation": ["Our DFT code, LDA DFPT Γ-point phonons, permittivity and Born charges with their ground state (20 atoms, 36 k-points, further k-points of its own for the field's response): 38 s on 16 vCPUs (Intel Xeon)."]}}